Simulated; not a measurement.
{"formula": "Rb3NaCe3S8", "space_group": "R-3m", "property": "band gap", "method": {"name": "HSE06, without phonons or spin–orbit coupling, but for the values that name the coupling", "program": "dft", "known_error": "In our three tests on gaps that end in an empty f level, HSE06 without spin–orbit coupling lay 0 to 1.1 eV above the measured optical gap."}, "notes": ["The change that spin–orbit coupling makes to the gap is from HSE06 made self-consistent with it.", "Coordinates of k are in the reciprocal axes of the conventional cell.", "The remaining notes are on the crystal's structure and ground state.", "r²SCAN leaves the 4f electron of trivalent Ce at the Fermi level, which can make an insulator a metal. A partly filled 4f shell has several states in r²SCAN, and a calculation can end in one that is up to 0.1 eV per atom above the lowest."], "caution": "The crystal's structure or ground state is in some doubt; see the notes after the results.", "values": {"band_gap_eV": 1.98, "gap_type": "indirect", "valence_top_at": "zone-boundary point k = (0, 0.5, 1)", "conduction_bottom_at": "zone-boundary point k = (0, 0, 1.5)", "least_direct_gap_eV": 2.05, "least_direct_gap_at": "zone-boundary point k = (0, 0.5, 1)", "band_gap_with_spin_orbit_eV": 1.88, "least_direct_gap_with_spin_orbit_eV": 1.94}, "structure": {"cell": {"a": 8.208, "c": 22.666}, "sites": [["Rb", "9d", 0.5, 0, 0.5], ["Na", "3a", 0, 0, 0], ["Ce", "9e", 0.5, 0, 0], ["S", "6c", 0, 0, 0.2676], ["S", "18h", 0.1562, 0.8438, 0.6036]], "relaxed_in": "r²SCAN+rVV10", "starting_structure": "a calculated one from the Alexandria database"}, "ground_state": {"method": "r²SCAN+rVV10", "program": "dft", "energy_above_hull_meV_per_atom": 68, "band_gap_eV": 1.12, "magnetic_order": "none"}, "notes_on_the_results": {"notes": ["The remaining notes are on the crystal's structure and ground state.", "Its Ce comes out tetravalent, with no moment, which is doubtful in a compound without N, O, F or Cl: in our tests Ce was trivalent in all 30 such compounds that had a gap and a measured structure, though most of their formulas ask for that. So the real crystal, if it exists, may have moments on Ce, and then a narrower gap or none, whatever the method's usual error."]}, "run_times": {"this_property": ["HSE06 single point with band energies, 2 runs (15 atoms, bands at 2 k-points): 62 s (16 k-points) and 2.6 min (50 k-points) on 16 vCPUs (Intel Xeon).", "r²SCAN+SOC single point with band energies (15 atoms, 16 k-points, with a search for the band edges over many further k-points): 13 s on 16 vCPUs (Intel Xeon).", "HSE06+SOC single point with band energies (15 atoms, 16 k-points, bands at 1 k-point): 4.6 min on 32 vCPUs (Intel Xeon).", "r²SCAN single point, 2 runs (15 atoms): 14 s (25 k-points) and 23 s (108 k-points) on 4 vCPUs (Intel Xeon).", "r²SCAN single point with band energies (15 atoms, 25 k-points, bands at 36 k-points): 18 s on 16 vCPUs (Intel Xeon).", "r²SCAN single point with band energies (15 atoms, 25 k-points, bands at 27 k-points): 23 s on 4 vCPUs (Intel Xeon).", "Together these used 3.6 vCPU-hours."]}}